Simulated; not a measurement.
{"formula": "Cd2(HF2)(PF6)F2", "space_group": "P-1", "property": "spin–orbit splittings at the band edges", "method": {"name": "r²SCAN with spin–orbit coupling", "program": "dft", "known_error": "In our tests on 11 semiconductors with no atom heavier than tellurium, r²SCAN's split-off energies were typically 5% under the measured ones (in Carrier and Wei, arXiv:cond-mat/0403409), while its gaps are usually too narrow, and its spin splittings have had only one test against measurement (Sakano et al., arXiv:1205.3005)."}, "notes": ["The bands, and so the gap, were made self-consistent with spin–orbit coupling, with no atom moved.", "The crystal has an inversion, which with time reversal keeps every level twofold, so no band's spins are split.", "Coordinates of k are in the reciprocal axes of the conventional cell.", "The remaining notes are on the crystal's structure and ground state.", "The gap of a halide in r²SCAN is typically 25 to 35% too narrow, by our tests."], "values": {"r²SCAN_gap_without_the_coupling_eV": 4.84, "r²SCAN_gap_with_the_coupling_eV": 4.84, "valence_top_at": "near k = (0.15, 0.13, −0.14)", "conduction_bottom_at": "Γ", "valence_spin_splitting_meV": 0, "valence_spin_splitting_coefficient_α_eV_Å": 0, "conduction_spin_splitting_meV": 0, "conduction_spin_splitting_coefficient_α_eV_Å": 0}, "structure": {"cell": {"a": 4.331, "b": 5.063, "c": 7.51, "alpha": 83.59, "beta": 86.14, "gamma": 71.07}, "sites": [["Cd", "2i", 0.3424, 0.3655, 0.349], ["P", "1a", 0, 0, 0], ["H", "1b", 0, 0, 0.5], ["F", "2i", 0.1679, 0.2094, 0.0669], ["F", "2i", 0.2139, 0.502, 0.6284], ["F", "2i", 0.2531, 0.9566, 0.435], ["F", "2i", 0.2357, 0.9649, 0.8221], ["F", "2i", 0.2665, 0.7328, 0.1044]], "relaxed_in": "r²SCAN", "starting_structure": "a calculated one from the Open Quantum Materials Database"}, "ground_state": {"method": "r²SCAN", "program": "dft", "energy_above_hull_meV_per_atom": 22, "magnetic_order": "none"}, "notes_on_the_results": {"notes": ["Without the coupling, neither edge is a threefold level that lies clear of the other bands, so no split-off energy is given."]}, "run_times": {"this_property": ["r²SCAN+SOC single point with band energies (14 atoms, 80 k-points, with a search for the band edges over many further k-points): 25 s on 16 vCPUs (Intel Xeon)."]}}